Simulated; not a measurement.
{"what": "The passage of one V atom through monolayer 1T-TiS₂ with no defect.", "series": ["Metals through monolayer 1T-TiS₂ with no defect (the metal changes)", "V through openings in monolayer 1T-TiS₂ (the opening changes)", "V through sheets with no defect (the sheet changes)"], "method": "Plane-wave PAW DFT in our DFT code, with a smooth cutoff about 390 eV, Gaussian smearing of 0.05 eV, a dipole correction and a search for lower electronic states at each minimum and top. Structures, and every value that names no other method, are from r²SCAN+rVV10 on a shifted 2×2 k-mesh, at its own lattice constant. The values of HSE06+rVV10, rev-vdW-DF2, RPBE are single points at those structures, and not their own minima or saddles. HSE06's rVV10 has our DFT code's own fitted damping. RPBE has no dispersion. Each value under energies includes the change that r²SCAN+rVV10 gave on a shifted 4×4 k-mesh. The periodic cell is neutral, with one guest, and the sheet free-standing, with no substrate, metal film or field. Energies are static, with no zero-point or thermal terms, and with collinear spin and no spin–orbit coupling.", "search": "The learned potential PET-MAD-S 1.6 proposed the structures: it dropped the atom on up to ten spots of each face (or of one, where they're alike) and put it at 16 random places in the sheet, all within 2.3 Å of the cell's middle, and relaxed 8 ways through, of which 2 had their minima relaxed in DFT. The minima and tops given here were then relaxed in r²SCAN+rVV10, with every atom free and the cell fixed, the tops by a climbing elastic band. The atom was also dropped on any of the usual sites that those lacked in r²SCAN+rVV10 itself. The path is the lowest over all those hops, which may be joined through copies by symmetry. Hops that looked far lower than the highest weren't climbed. No path was tried on which the atom stays behind in place of one of the sheet's, so a lower route may exist. The landings and the path were chosen on the coarser k-mesh. In choosing the deepest minimum, two more within 0.15 eV of the lowest were also compared on the finer one.", "lab_check": "The barriers are unchecked, as we found no measured one for a metal's passage through a known opening. Against related measurements, mostly on supported sheets or bulk crystals, r²SCAN+rVV10 missed two of our marks. Taking a top under the free atom's energy plus 0.3 eV as passable, it gave 4 of 5 reported outcomes (3 of them inferred with DFT's help), but not the only one that was blocked, Au at bilayer silica. For K on graphene it gave a binding 46% (0.46 eV) stronger, and a height just over 7% lower, than those on graphite, against marks of 25% and 7%. It met our marks on 6 bond lengths in graphene's holes (1.2% off on average; 4 are EXAFS fits of N-doped carbon powders) and on adatoms' sites and magnetism (5 of 6 right, but not Co's site).", "known_errors": "The search can miss a lower path or minimum. A second one, with other random starts and twice the effort, moved 5 of 58 random cases' barriers by over 0.1 eV: one down by 0.4 eV (53%), and four up by 8 to 14%. Another learned potential led DFT to a barrier over 0.1 eV lower in 2 of 27 (by 4 to 5%), and to such a deeper minimum in 1 of 28 (by 7% of its binding). Cells about twice as large moved 10 barriers by 0.05 eV on average (1.5% of their mean, but 45% of the smallest), and their binding energies by up to 7%, though the cases that depend most on the k-mesh weren't among them. In 4 cases VASP, on the same structures, differed by up to 0.02 eV in the barrier (at most 8%) and up to 0.13 eV in the binding energy (29% of that one).", "definitions": "A minimum counts if the guest has pulled none of the sheet's atoms from its place, or else only where no other was found. A landing is the lowest such one that an atom dropped from that side relaxed into, which can lie within the sheet, or at which the proposed paths stopped at over 1.9 Å from the middle on that side, if the way from there has the same top. A barrier is the path's top over that landing, so it leaves out the energy to get away again afterwards. The binding energy is the free atom's and the empty sheet's, less that of the deepest minimum that counts, which needn't lie on the path. A height is over the sheet's middle plane, as that lies about the atom. The solid metal is bcc V.", "empty_sheet": {"cell": "Ti16S32", "unstrained_lattice_constant_A": 3.411, "faces_are_alike": true, "widest_straight_channel_radius_to_the_nuclei_A": 1.14, "cell_moment_muB": {"r²SCAN+rVV10": 0.0, "HSE06+rVV10": 0.0, "rev-vdW-DF2": 0.0, "RPBE": 0.0}, "work_function_of_the_upper_face_eV": 5.98}, "free_atom_moment_muB": {"r²SCAN+rVV10": 5.0, "HSE06+rVV10": 5.0, "rev-vdW-DF2": 5.0, "RPBE": 5.0}, "energies": {"barrier_from_above_eV": {"r²SCAN+rVV10": 1.88, "HSE06+rVV10": 2.0, "rev-vdW-DF2": 1.33, "RPBE": 1.44}, "binding_energy_eV": {"r²SCAN+rVV10": 4.7, "HSE06+rVV10": 4.07, "rev-vdW-DF2": 4.99, "RPBE": 4.42}, "top_over_the_free_atom_eV": {"r²SCAN+rVV10": -2.82, "HSE06+rVV10": -2.07, "rev-vdW-DF2": -3.66, "RPBE": -2.98}, "deepest_minimum_over_the_solid_metal_eV": {"r²SCAN+rVV10": 0.21}, "top_over_the_solid_metal_eV": {"r²SCAN+rVV10": 2.09}}, "agreement": {"barrier_from_above": "The 4 functionals span 0.67 eV (36% of r²SCAN+rVV10's value), and agree on the sign.", "binding_energy": "The 4 functionals span 0.92 eV (20% of r²SCAN+rVV10's value), and agree on the sign.", "top_over_the_free_atom": "The 4 functionals span 1.59 eV (56% of r²SCAN+rVV10's value), and agree on the sign."}, "rates": {"about": "log₁₀ of the passages a second of an atom at the upper landing, by Arrhenius's law with an assumed, and not calculated, attempt frequency of 10¹³ per second. It leaves out getting away on the far side, and the atom's leaving by easier ways.", "at_100_C": {"r²SCAN+rVV10": -12.4, "HSE06+rVV10": -14.0, "rev-vdW-DF2": -5.0, "RPBE": -6.4, "spread_in_decades": 9.0}, "at_400_C": {"r²SCAN+rVV10": -1.1, "HSE06+rVV10": -2.0, "rev-vdW-DF2": 3.0, "RPBE": 2.2, "spread_in_decades": 5.0}}, "landing_from_above": {"height_A": 2.36, "nearest_neighbours_A": {"S": [2.25, 2.25, 2.25], "Ti": [3.15, 3.17, 3.17]}, "guest_hirshfeld_moment_muB": 2.29, "guest_bader_charge_e": 1.29, "largest_move_of_a_sheet_atom_A": 0.13, "cell_moment_muB": {"r²SCAN+rVV10": 1.03, "HSE06+rVV10": 1.0, "rev-vdW-DF2": 1.41, "RPBE": 1.19}, "about_the_moments": "On the finer k-mesh r²SCAN+rVV10 gives the cell 1.24 μB, so these moments, and the splitting of any levels, come partly from the coarser one.", "work_function_of_the_upper_face_eV": 5.05}, "top_of_the_path": {"height_A": -0.26, "nearest_neighbours_A": {"S": [2.19, 2.32, 2.39, 2.42, 2.64], "Ti": [2.51, 2.63, 2.93, 3.08]}, "guest_hirshfeld_moment_muB": 0.68, "guest_bader_charge_e": 1.25, "sheet_bonds_opened": ["S–Ti from 2.45 to 3.45 Å", "S–Ti from 2.45 to 3.91 Å", "S–Ti from 2.39 to 3.61 Å"], "largest_move_of_a_sheet_atom_A": 1.2, "cell_moment_muB": {"r²SCAN+rVV10": 0.13, "HSE06+rVV10": 0.0, "rev-vdW-DF2": 0.4, "RPBE": 0.34}, "about_the_moments": "On the finer k-mesh r²SCAN+rVV10 gives the cell 0.69 μB, so these moments, and the splitting of any levels, come partly from the coarser one.", "work_function_of_the_upper_face_eV": 5.64, "energy_of_bending_the_sheet_alone_eV": 4.86}, "path": {"about": "From above to below, in r²SCAN+rVV10, without the finer mesh. Energies count from the landing from above, and the images' include the smearing's entropy.", "steps": [{"minimum_eV": 0.0, "height_A": 2.36, "nearest_neighbours_A": {"S": [2.25, 2.25, 2.25], "Ti": [3.15, 3.17, 3.17]}}, {"hop": "climbed", "top_eV": 0.49, "images_height_A": [2.36, 2.03, 1.64, 1.35, 1.21], "images_eV": [0.0, 0.16, 0.5, 0.14, 0.04], "images_cell_moment_muB": [1.0, 1.1, 4.1, 1.0, 1.0]}, {"minimum_eV": 0.04, "height_A": 1.21, "nearest_neighbours_A": {"S": [2.17, 2.18, 2.2, 2.37], "Ti": [2.8, 2.8, 2.8]}}, {"hop": "climbed", "top_eV": 1.85, "images_height_A": [1.21, 1.19, 1.06, 0.76, 0.49, 0.25, 0.09, 0.0], "images_eV": [0.04, 0.22, 0.88, 1.81, 1.78, 1.85, 1.79, 1.7], "images_cell_moment_muB": [1.0, 1.9, 1.9, 2.0, 1.0, 0.1, 0.0, 0.1]}, {"minimum_eV": 1.7, "height_A": 0.0, "nearest_neighbours_A": {"S": [2.32, 2.32, 2.56, 2.56, 2.66, 2.67], "Ti": [2.49, 2.5, 2.97, 2.97]}}, {"hop": "climbed", "top_eV": 1.85, "images_height_A": [0.0, -0.13, -0.26, -0.5, -0.74, -1.07, -1.19, -1.21], "images_eV": [1.7, 1.82, 1.85, 1.78, 1.82, 0.84, 0.23, 0.04], "images_cell_moment_muB": [0.1, 0.0, 0.1, 1.0, 2.0, 1.9, 1.9, 1.0]}, {"minimum_eV": 0.04, "height_A": -1.21, "nearest_neighbours_A": {"S": [2.17, 2.18, 2.2, 2.37], "Ti": [2.8, 2.8, 2.8]}}, {"hop": "climbed", "top_eV": 0.49, "images_height_A": [-1.21, -1.31, -1.64, -2.17, -2.36], "images_eV": [0.04, 0.1, 0.5, 0.06, 0.0], "images_cell_moment_muB": [1.0, 1.0, 4.1, 1.0, 1.0]}, {"minimum_eV": 0.0, "height_A": -2.36, "nearest_neighbours_A": {"S": [2.25, 2.25, 2.25], "Ti": [3.15, 3.17, 3.17]}}], "higher_paths_tops_eV": [1.95, 1.98]}, "structures": {"about": "Cartesian positions in Å, from r²SCAN+rVV10, of the guest and of 24 of the sheet's atoms about its way.", "cell": [[13.645, 0.0, 0.0], [-6.822, 11.817, 0.0], [0.0, 0.0, 17.0]], "empty": ["Ti -0.84 1.50 0.00", "S 0.86 0.50 1.41", "S -0.86 -0.50 -1.41", "Ti -2.57 4.41 0.00", "S -0.86 3.44 1.41", "S -2.55 2.47 -1.41", "Ti 0.84 -1.50 0.00", "S 2.55 -2.47 1.41", "S 0.86 -3.44 -1.41", "Ti 2.54 1.45 0.00", "S 4.26 0.49 1.41", "S 2.56 -0.49 -1.41", "Ti 0.87 4.46 0.00", "S 2.56 3.45 1.41", "S 0.85 2.45 -1.41", "S -4.27 -2.47 1.41", "Ti -4.28 1.45 0.00", "S -2.56 0.49 1.41", "S -4.26 -0.49 -1.41", "S -4.26 3.45 1.41", "Ti -0.87 -4.46 0.00", "Ti -2.54 -1.45 0.00", "S -0.85 -2.45 1.41", "S -2.56 -3.45 -1.41"], "landing_from_above": ["V -0.86 -0.49 2.40", "Ti -0.85 1.54 -0.03", "S 0.93 0.53 1.47", "S -0.86 -0.49 -1.34", "Ti -2.57 4.44 -0.01", "S -0.85 3.45 1.42", "S -2.56 2.46 -1.40", "Ti 0.90 -1.51 -0.03", "S 2.57 -2.47 1.42", "S 0.85 -3.45 -1.40", "Ti 2.65 1.52 -0.03", "S 4.27 0.49 1.41", "S 2.56 -0.49 -1.40", "Ti 0.86 4.45 -0.01", "S 2.57 3.45 1.41", "S 0.85 2.46 -1.40", "S -4.27 -2.47 1.42", "Ti -4.35 1.53 -0.03", "S -2.63 0.54 1.48", "S -4.26 -0.49 -1.41", "S -4.27 3.46 1.41", "Ti -0.85 -4.53 -0.03", "Ti -2.61 -1.50 -0.02", "S -0.85 -2.55 1.48", "S -2.56 -3.45 -1.40"], "top_of_the_path": ["V -1.71 0.27 -0.35", "Ti -0.48 2.44 -0.65", "S 0.43 0.69 0.71", "S -0.73 -0.70 -2.06", "Ti -2.61 4.55 0.21", "S -0.74 3.52 1.35", "S -2.67 2.24 -1.30", "Ti 0.82 -1.48 -0.44", "S 2.46 -2.38 1.21", "S 0.82 -3.60 -1.55", "Ti 2.62 1.56 -0.27", "S 4.10 0.47 1.29", "S 2.65 -0.47 -1.66", "Ti 1.07 4.67 0.03", "S 2.59 3.37 1.34", "S 1.33 2.82 -1.90", "S -4.58 -2.66 1.80", "Ti -4.33 1.36 0.39", "S -2.69 0.28 1.75", "S -4.10 -0.60 -1.07", "S -4.23 3.45 1.59", "Ti -0.86 -4.47 0.06", "Ti -2.91 -1.87 0.57", "S -0.72 -2.36 1.29", "S -2.64 -3.43 -1.18"]}, "run_times": ["relaxation with r²SCAN+rVV10 in our DFT code (3 atoms): 6 s on 8 vCPUs (AMD EPYC).", "starting structures, relaxed by the learned potential PET-MAD-S 1.6 (48 atoms): 31 s on 4 vCPUs (AMD EPYC).", "r²SCAN+rVV10 relaxations in our DFT code, with searches for lower electronic states, 14 runs (48 to 49 atoms): 81 to 1,031 s each on 16 vCPUs (AMD EPYC, Intel Xeon).", "a search for resting places and paths, by the learned potential PET-MAD-S 1.6 (49 atoms): 1,283 s on 8 vCPUs (AMD EPYC).", "r²SCAN+rVV10 climbing elastic band in our DFT code, with a search for lower electronic states at its top, 10 runs (49 atoms): 546 to 3,166 s each on 16 vCPUs (AMD EPYC, Intel Xeon).", "single points in our DFT code, with searches for lower electronic states, by r²SCAN+rVV10, rev-vdW-DF2, RPBE, 6 runs (1 to 49 atoms): 229 to 976 s each on 16 vCPUs (AMD EPYC, AMD EPYC 9755, Intel Xeon).", "HSE06+rVV10 single point in our DFT code, started from r²SCAN+rVV10's, with searches for lower electronic states, 2 runs (49 atoms): 31 to 32 s each on one H100.", "single points in our DFT code, with searches for lower electronic states, by r²SCAN+rVV10 (48 atoms): 170 s on 16 vCPUs (AMD EPYC).", "HSE06+rVV10 single point in our DFT code, started from r²SCAN+rVV10's, with searches for lower electronic states, 2 runs (1 to 48 atoms): 19 to 39 s each on one H200.", "r²SCAN+rVV10 relaxation of the solid metal in our DFT code (1 atoms): 21 s on 8 vCPUs (AMD EPYC)."]}